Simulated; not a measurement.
{"reaction": "[Mo(H₂O)₆]³⁺ + HPO₄²⁻ ⇌ [Mo(HPO₄)(H₂O)₅]⁺ + H₂O", "what": "Binding of HPO₄²⁻, to give Mo(III) with 1 × phosphate, at a net charge of +1", "ligand": {"name": "phosphate", "as_a_neutral_molecule": "H₃PO₄", "SMILES_without_its_movable_protons,_and_with_its_donors_numbered": "[O-:1]P([O-:2])([O-:3])=[O:4]"}, "about": "An equilibrium in water at 25 °C and infinite dilution, of the sort that decides what wet etches, cleans and polishes dissolve and keep in solution. A complex here has one central atom, and is given in its lowest form found, with whatever number of bound waters that has. Ions and ligands are crossed to fill series, so many of these species would really precipitate, polymerise or react further, or form too slowly to be seen, and none of that is considered.", "series": ["Binding of HPO₄²⁻, to give M(III) with 1 × phosphate, at a net charge of +1", "Binding of L, with a charge of −2, to give Mo(III) with 1 × L, at a net charge of +1", "Binding of HPO₄²⁻, to give Mo(III) with n × phosphate, at a net charge of +3 − 2n"], "method": {"solvent": "There are two models of the water, both inside a continuum. The fuller one gives each solute 12 explicit outer waters, beyond any that are bound to its centre. The other has no outer waters. The continuum has no hydrogen bonds, and hydrates small or highly charged ions too weakly, so without outer waters a reaction that neutralises charge is often too favourable by many powers of ten.", "structures": "The learned potential OrbMol-v2, with a cheap continuum and corrections from DFT, searched the number of bound waters, the donors, the protons' places, the shape and the conformation. The lowest forms were then relaxed in B3LYP-D4 by PySCF, in C-PCM water with SMD's radii, with def2-SVP on H to F, def2-TZVP on heavier atoms (less the main groups' f functions), and diffuse functions on N, chalcogens and halogens. They were ranked by their free energy in ωB97M-V, the main method, less 8 kJ/mol for each bound water, which is our estimate of its gain from outer waters. The lowest was given outer waters, as were any close second and any likely form with one or two more bound waters, which may last only among outer ones. The lowest of those was then taken, by that method and the potential's vibrations, or by DFT's own where those were in doubt. It's used in every method. The model with no outer waters uses the form from which that cluster was begun, which needn't be its own lowest. Except under its clusters, a species is described below as it is with no outer waters.", "outer_waters": "The learned potential searched about 250 arrangements of the outer waters on that form, and B3LYP-D4 relaxed the whole of the likeliest cluster in which the solute keeps its protons and ligands. Its vibrations are from one-sided differences of DFT's forces, less the potential's estimate of their anharmonic error. A solute X has the chemical potential of X(H₂O)₁₂, less that of (H₂O)₁₂ at a twelfth of the liquid's concentration. One minimum so stands for the liquid's many arrangements. Bound waters may come off as it relaxes, which leaves more than 12 outer ones, and those further ones are subtracted at water's own chemical potential. The solute's conformation isn't searched again among the waters, so it may keep an inner hydrogen bond that they would really open. A free ligand, or an ion with only water's ligands, usually has the mean of two or three independent searches. Any CCSD(T) value with outer waters is ωB97M-V's, plus what CCSD(T) changes in the reaction without them, in which each proton is for this counted as H₃O⁺ less H₂O. There is none if a species has another form among the waters.", "free_energies": "All methods share the terms for nuclear motion: a rigid rotor with B3LYP-D4's unscaled harmonic vibrations, from differences of its forces, with Grimme's free-rotor entropy for modes under about 100 cm⁻¹. Small imaginary wavenumbers, which waters' nearly free turns often give, count as real. The terms include the spin's multiplicity and the symmetry number, which for a complex and its clusters is that of its donors on the nearest ideal polyhedron, halved if it's chiral and its ligand isn't. A linear complex has the whole molecule's, if that is larger. Other forms, conformers and orbital degeneracy aren't counted. Solutes are at 1 mol/L, and water is the pure liquid.", "stand_ins": "So it searched again, with a closed-shell element standing in for the centre, for the outer waters of [Mo(H₂O)₆]³⁺, and for the outer waters of [Mo(HPO₄)(H₂O)₅]⁺. DFT relaxed both results with the real element, and the second was taken if it was clearly lower or a new form.", "energies": "Final energies are single points by PySCF, in the def2-TZVPD basis with density fitting, in SMD's continuum of water at 25 °C, with SMD18's radii for Br and I and at least 2 Å for each metal. Elements past Kr have def2's scalar-relativistic core potentials, and there is no other relativity, no spin–orbit coupling and no counterpoise correction. The second continuum is C-PCM, with 1.2 times the van der Waals radii (1.32 Å for H, and at least 2.4 Å for metals) and no surface tensions. The values in a vacuum are on the same structures. There most ions with two or more negative charges don't bind their last electrons, which only the basis holds in. Open shells are unrestricted. Several fillings of the centre's open shell were tried where its levels lie close.", "water": "With outer waters, a water molecule's chemical potential is the step from (H₂O)₁₂ to (H₂O)₁₃, by the means of about 16 searches of each. Without them, it's that of one molecule in the continuum, at 55.34 mol/L.", "properties": "Charges, spins and Wiberg's bond orders are of ωB97M-V's orbitals in SMD, in intrinsic atomic orbitals that are built on the free atoms' Hartree–Fock orbitals. The frontier levels are that calculation's too, where the lowest empty one is often a diffuse state, and the dipole is about the centre of mass.", "tests": "Of 464 species that were searched again with twice the starts, 13 came out over 14 kJ/mol lower with outer waters, which is 2.5 powers of ten in a constant, and 13 as much higher. The largest fall was 25 kJ/mol. Of 925 searches of outer waters on ions that had several, 1 ended over 25 kJ/mol above their middle one, or the lower of two. Such a stray is left out, but wouldn't be noticed in a complex with a ligand, which nearly always has only one. In 189 reactions with no outer waters, ωB97M-V/def2-QZVPPD was 2.9 kJ/mol from the main method on average (4.2% of their free energies' mean size). In 189 reactions with no outer waters, ωB97M-V by Psi4 was 0.9 kJ/mol from the main method on average (1.3% of their free energies' mean size).", "runs": "The runs below include those on rival forms, whose warnings needn't apply to the forms that are used."}, "results": [{"model": "with 12 outer waters", "equation": "[Mo(H₂O)₆]³⁺ + HPO₄²⁻ ⇌ [Mo(HPO₄)(H₂O)₅]⁺ + H₂O", "known_error": "Against 553 binding constants that were measured, or follow from measured constants, ωB97M-V's values with 12 outer waters were 2.5 powers of ten off on average (50% of their mean size), with a mean error of +1.8. The other methods' average misses were: PBE0-D3(BJ) 3.3, r²SCAN-D4 2.9, CCSD(T) 2.5 (on 131). Between like-charged cases that differ only in the ion or the ligand, the 2741 changes were off by 67% of their measured mean size, and 92% of the 1754 of a power of ten or more had the right sign. Within one oxidation state, the 2708 changes were off by 67% of their measured mean size, and 92% of the 1736 of a power of ten or more had the right sign. The check of ωB97M-V, whose marks were 2 powers of ten, 50% and 85%, was missed. For the 270 with a ligand that we class, like this one, as binding by one donor, the mean error was +0.3, with a standard deviation of 1.9. For the 22 with this case's charges, the mean error was +1.6, with a standard deviation of 1.7. For the 30 with this ligand, the mean error was −0.5, with a standard deviation of 2.0. Too few have this ion to give an error for those.", "scatter": "Independent searches of one solute's outer waters scatter by about 6 kJ/mol, which here is a standard deviation of about 1.3 in the value.", "log₁₀ K of binding": {"ωB97M-V": 6.7, "PBE0-D3(BJ)": 8.1, "r²SCAN-D4": 6.5}, "agreement": "The 3 methods agree in sign, and span 1.6, or 24% of ωB97M-V's value. They share the structures and the model of the water, whose errors aren't in that spread."}, {"model": "with no outer waters", "equation": "[Mo(H₂O)₆]³⁺ + HPO₄²⁻ ⇌ [Mo(HPO₄)(H₂O)₅]⁺ + H₂O", "known_error": "Against 553 binding constants that were measured, or follow from measured constants, ωB97M-V's values with no outer waters were 9.3 powers of ten off on average (185% of their mean size), with a mean error of +9.3. The other methods' average misses were: PBE0-D3(BJ) 10.0, r²SCAN-D4 10.1, LC-ωPBE-D3(BJ) 10.4, CCSD(T) 9.1 (on 188). Between like-charged cases that differ only in the ion or the ligand, the 2741 changes were off by 121% of their measured mean size, and 93% of the 1754 of a power of ten or more had the right sign. Within one oxidation state, the 2708 changes were off by 120% of their measured mean size, and 93% of the 1736 of a power of ten or more had the right sign. The check of ωB97M-V, whose marks were 2 powers of ten, 50% and 85%, was missed. For the 270 with a ligand that we class, like this one, as binding by one donor, the mean error was +6.9, with a standard deviation of 5.1. For the 22 with this case's charges, the mean error was +14.4, with a standard deviation of 6.3. For the 30 with this ligand, the mean error was +6.5, with a standard deviation of 3.8. Too few have this ion to give an error for those.", "log₁₀ K of binding": {"ωB97M-V": 23.4, "PBE0-D3(BJ)": 25.3, "r²SCAN-D4": 25.7, "LC-ωPBE-D3(BJ)": 23.8}, "agreement": "The 4 methods agree in sign, and span 2.3, or 10% of ωB97M-V's value. They share the structures and the model of the water, whose errors aren't in that spread.", "in_another_continuum": {"ωB97M-V in C-PCM": 38.6}}], "free_energy's_parts_kJ_per_mol": {"ωB97M-V energy in a vacuum": -2573.9, "ωB97M-V SMD solvation": 2417.4, "B3LYP-D4 nuclear motion, with spin and symmetry": 23.0, "total with no outer waters": -133.6, "ωB97M-V change to the model with outer waters": 95.2, "total with 12 outer waters": -38.3}, "species": [{"species": "[Mo(H₂O)₆]³⁺", "spin": "quartet", "spins_tried": ["quartet"], "ωB97M-V_⟨S²⟩": 3.757, "coordination_number": 6, "shape": "octahedral", "bonds_to_the_centre": [{"donor": "H₂O", "B3LYP-D4_lengths_Å": [2.133, 2.134, 2.134, 2.136, 2.136, 2.136], "ωB97M-V_bond_orders": [0.38, 0.38, 0.38, 0.38, 0.38, 0.38]}], "ωB97M-V_charges_e": {"Mo": 1.62, "H₂O, on average": 0.23}, "ωB97M-V_spin_on_the_centre": 2.89, "most_positive_proton": {"on": "O", "ωB97M-V_charge_e": 0.454, "B3LYP-D4_bond_length_Å": 0.974}, "ωB97M-V_levels_eV": {"highest filled": -9.803, "lowest empty": 0.199}, "ωB97M-V_dipole_D": 5.13, "ωB97M-V_SMD_solvation_energy_kJ_per_mol": -1944.8, "B3LYP-D4_zero_point_energy_kJ_per_mol": 392.1, "symmetry_number": 24, "searched": {"relaxations by the learned potential": 264, "constitutions ranked by DFT": 4, "forms that DFT began to relax": 4}, "its_clusters_with_outer_waters": [{"hydrogen_bonds_given_to_the_outer_waters": 12, "hydrogen_bonds_taken_from_them": 3, "ωB97M-V_charge_on_them_e": 0.94, "B3LYP-D4_bonds_to_the_centre_Å": {"H₂O": [2.128, 2.128, 2.134, 2.15, 2.156, 2.162]}, "ωB97M-V_chemical_potential_less_that_with_no_outer_waters_kJ_per_mol": -83.3}, {"hydrogen_bonds_given_to_the_outer_waters": 12, "hydrogen_bonds_taken_from_them": 3, "ωB97M-V_charge_on_them_e": 0.89, "B3LYP-D4_bonds_to_the_centre_Å": {"H₂O": [2.122, 2.141, 2.144, 2.147, 2.154, 2.155]}, "ωB97M-V_chemical_potential_less_that_with_no_outer_waters_kJ_per_mol": -73.2}, {"hydrogen_bonds_given_to_the_outer_waters": 12, "hydrogen_bonds_taken_from_them": 3, "ωB97M-V_charge_on_them_e": 0.94, "B3LYP-D4_bonds_to_the_centre_Å": {"H₂O": [2.114, 2.132, 2.141, 2.143, 2.169, 2.171]}, "ωB97M-V_chemical_potential_less_that_with_no_outer_waters_kJ_per_mol": -76.7}]}, {"species": "HPO₄²⁻", "spin": "singlet", "the_ligands'_movable_protons_are_on": {"phosphoryl O": 1}, "most_positive_proton": {"on": "O", "ωB97M-V_charge_e": 0.405, "B3LYP-D4_bond_length_Å": 0.97}, "ωB97M-V_most_negative_donor's_charge_e": -1.22, "ωB97M-V_levels_eV": {"highest filled": -8.876, "lowest empty": 1.12}, "ωB97M-V_dipole_D": 5.08, "ωB97M-V_SMD_solvation_energy_kJ_per_mol": -1017.7, "B3LYP-D4_zero_point_energy_kJ_per_mol": 65.9, "symmetry_number": 1, "searched": {"relaxations by the learned potential": 176, "constitutions ranked by DFT": 1, "forms that DFT began to relax": 3}, "its_clusters_with_outer_waters": [{"hydrogen_bonds_given_to_the_outer_waters": 1, "hydrogen_bonds_taken_from_them": 10, "ωB97M-V_charge_on_them_e": -0.66, "ωB97M-V_chemical_potential_less_that_with_no_outer_waters_kJ_per_mol": -61.8}, {"hydrogen_bonds_given_to_the_outer_waters": 1, "hydrogen_bonds_taken_from_them": 8, "ωB97M-V_charge_on_them_e": -0.56, "ωB97M-V_chemical_potential_less_that_with_no_outer_waters_kJ_per_mol": -60.8}, {"hydrogen_bonds_given_to_the_outer_waters": 1, "hydrogen_bonds_taken_from_them": 10, "ωB97M-V_charge_on_them_e": -0.68, "ωB97M-V_chemical_potential_less_that_with_no_outer_waters_kJ_per_mol": -68.3}]}, {"species": "[Mo(HPO₄)(H₂O)₅]⁺", "spin": "quartet", "spins_tried": ["quartet"], "ωB97M-V_⟨S²⟩": 3.757, "coordination_number": 6, "shape": "octahedral", "opposite_each_other": ["H₂O and H₂O", "H₂O and H₂O", "H₂O and phosphoryl O of HPO₄"], "bonds_to_the_centre": [{"donor": "phosphoryl O of HPO₄", "B3LYP-D4_lengths_Å": [2.043], "ωB97M-V_bond_orders": [0.56]}, {"donor": "H₂O", "B3LYP-D4_lengths_Å": [2.14, 2.14, 2.162, 2.163, 2.184], "ωB97M-V_bond_orders": [0.39, 0.39, 0.34, 0.34, 0.31]}], "ωB97M-V_charges_e": {"Mo": 1.53, "HPO₄": -1.39, "H₂O, on average": 0.17}, "ωB97M-V_spin_on_the_centre": 2.86, "the_ligands'_movable_protons_are_on": {"phosphoryl O": 1}, "most_positive_proton": {"on": "O", "ωB97M-V_charge_e": 0.448, "B3LYP-D4_bond_length_Å": 0.973}, "ωB97M-V_levels_eV": {"highest filled": -8.766, "lowest empty": 0.423}, "ωB97M-V_dipole_D": 23.37, "ωB97M-V_SMD_solvation_energy_kJ_per_mol": -514.3, "B3LYP-D4_zero_point_energy_kJ_per_mol": 399.2, "symmetry_number": 4, "searched": {"relaxations by the learned potential": 220, "constitutions ranked by DFT": 19, "forms that DFT began to relax": 9}, "other_forms": [{"form": "[Mo(H₂PO₄)(OH)(H₂O)₄]⁺", "spin": "quartet", "shape": "octahedral", "donors": {"phosphoryl O of H₂PO₄": 1, "H₂O": 4, "OH": 1}, "the_ligands'_movable_protons_are_on": {"phosphoryl O": 2}, "free_energy_above_it_with_no_outer_waters_kJ_per_mol": {"ωB97M-V": -0.4, "PBE0-D3(BJ)": 0.1, "r²SCAN-D4": -0.9, "LC-ωPBE-D3(BJ)": 1.4}}, {"form": "[Mo(HPO₄)(H₂O)₄]⁺", "spin": "quartet", "shape": "octahedral", "donors": {"phosphoryl O of HPO₄": 2, "H₂O": 4}, "the_ligands'_movable_protons_are_on": {"phosphoryl O": 1}, "free_energy_above_it_with_no_outer_waters_kJ_per_mol": {"ωB97M-V": 10.3, "PBE0-D3(BJ)": 17.1, "r²SCAN-D4": 16.1, "LC-ωPBE-D3(BJ)": 14.2}}], "B3LYP-D4_harmonic_wavenumbers_cm⁻¹": "28 54 82 89 95 108 114 122 130 136 145 174 181 219 237 264 289 364 371 383 386 391 398 416 426 438 442 457 465 483 533 575 635 661 666 703 728 831 916 993 1026 1034 1067 1125 1578 1580 1583 1592 1596 2772 2836 3717 3718 3724 3758 3766 3767 3789 3790 3798", "B3LYP-D4_atoms_Å": "Mo 0.000 0.000 0.000; O -1.626 -0.643 -1.057; P -2.948 -1.131 -0.362; O -3.568 0.034 0.387; O -2.661 -2.371 0.457; O -3.921 -1.604 -1.552; O 0.279 1.645 -1.374; O 1.718 0.747 1.122; O -1.366 1.164 1.166; O 1.395 -1.144 -1.194; O -0.255 -1.734 1.228; H -4.279 -0.873 -2.084; H -0.495 1.913 -1.901; H 0.671 2.465 -1.025; H 1.572 1.076 2.026; H 2.521 0.198 1.156; H -1.242 1.152 2.130; H -2.317 0.843 0.979; H 1.301 -2.113 -1.166; H 1.468 -0.904 -2.134; H -0.158 -1.616 2.188; H -1.179 -2.127 1.060", "forms_compared_with_outer_waters": {"about": "Each is from its own search, and as DFT left it. Their free energies are by ωB97M-V and the learned potential's vibrations, and are unsure by about 10 kJ/mol. ", "forms": [{"form": "[Mo(HPO₄)(H₂O)₅]⁺", "spin": "quartet", "shape": "octahedral", "donors": {"phosphoryl O of HPO₄": 1, "H₂O": 5}, "the_ligands'_movable_protons_are_on": {"phosphoryl O": 1}, "free_energy_kJ_per_mol": 0}, {"form": "[Mo(H₂PO₄)(OH)(H₂O)₄]⁺", "spin": "quartet", "shape": "octahedral", "donors": {"phosphoryl O of H₂PO₄": 1, "H₂O": 4, "OH": 1}, "the_ligands'_movable_protons_are_on": {"phosphoryl O": 2}, "free_energy_kJ_per_mol": 7}]}, "its_clusters_with_outer_waters": [{"hydrogen_bonds_given_to_the_outer_waters": 8, "hydrogen_bonds_taken_from_them": 5, "ωB97M-V_charge_on_them_e": 0.45, "B3LYP-D4_bonds_to_the_centre_Å": {"phosphoryl O of HPO₄": [2.082], "H₂O": [2.134, 2.138, 2.148, 2.151, 2.173]}, "ωB97M-V_chemical_potential_less_that_with_no_outer_waters_kJ_per_mol": -55.2}], "the_first_cluster's_B3LYP-D4_atoms_Å": "Mo 0.000 0.000 0.000; O -1.762 -0.798 -0.769; P -2.864 -1.476 0.094; O -3.413 -0.496 1.115; O -2.341 -2.783 0.677; O -4.028 -1.916 -0.925; O -0.222 1.751 -1.200; O 1.807 0.778 0.922; O -1.238 0.952 1.479; O 1.176 -0.877 -1.555; O 0.166 -1.818 1.132; H -4.504 -1.167 -1.323; H 0.518 2.045 -1.806; H -0.568 2.547 -0.703; H 1.648 1.423 1.667; H 2.409 0.089 1.311; H -0.935 0.805 2.425; H -2.152 0.539 1.422; H 1.280 -1.881 -1.539; H 2.073 -0.472 -1.642; H 0.481 -1.784 2.076; H -0.672 -2.343 1.101; O 1.229 -1.605 3.565; H 2.136 -1.433 3.222; H 1.291 -2.387 4.134; O 1.377 -3.493 -1.555; H 1.962 -3.792 -0.843; H 0.484 -3.872 -1.334; O -0.575 0.446 3.986; H 0.084 -0.283 3.929; H -1.451 -0.011 4.085; O -1.103 -4.460 -1.055; H -1.120 -5.347 -0.665; H -1.581 -3.880 -0.407; O -2.968 -0.878 3.863; H -3.199 -0.702 2.922; H -2.723 -1.831 3.842; O -1.306 3.563 0.406; H -1.451 2.784 0.981; H -0.614 4.084 0.881; O 1.326 2.367 3.040; H 2.077 2.405 3.652; H 0.622 1.884 3.519; O 3.380 0.708 -1.472; H 4.331 0.521 -1.485; H 3.157 0.949 -0.552; O -2.346 -3.537 3.295; H -1.429 -3.789 3.480; H -2.355 -3.297 2.334; O 3.458 -1.010 2.092; H 4.276 -0.615 2.435; H 3.744 -1.757 1.542; O 0.712 4.782 1.829; H 0.400 5.426 2.482; H 0.936 3.975 2.349; O 1.748 2.419 -2.856; H 2.024 3.346 -2.786; H 2.483 1.897 -2.457"}], "run_times": ["a search by a learned potential (OrbMol-v2, with a cheap continuum), with single points by B3LYP-D4 in C-PCM water in PySCF, 3 runs (3 to 19 atoms): 18 to 160 s each on 8 vCPUs (AMD EPYC).", "relaxation of the likeliest forms by B3LYP-D4 in C-PCM water, in PySCF (19 atoms): 290 s on 8 vCPUs (AMD EPYC).", "a search by a learned potential (OrbMol-v2, with a cheap continuum), with single points and forces by B3LYP-D4 in C-PCM water in PySCF (19 atoms): 157 s on 8 vCPUs (AMD EPYC).", "relaxation of the likeliest forms by B3LYP-D4 in C-PCM water, in PySCF, 2 runs (3 to 6 atoms): 17 to 89 s each on 4 vCPUs (AMD EPYC, Intel Xeon).", "vibrations by B3LYP-D4 in C-PCM water, in PySCF, 2 runs (3 to 6 atoms): 5 to 32 s each on 4 vCPUs (AMD EPYC).", "def2-TZVPD single points in PySCF, in four functionals in SMD water, and in ωB97M-V also in C-PCM and a vacuum, 10 runs (3 to 22 atoms): 11 to 1,572 s each on 4 vCPUs (AMD EPYC, Intel Xeon).", "vibrations by B3LYP-D4 in C-PCM water, in PySCF, 4 runs (19 to 22 atoms): 240 to 1,203 s each on 16 vCPUs (AMD EPYC, Intel Xeon).", "a search of outer waters by a learned potential (OrbMol-v2, with a cheap continuum), 8 runs (42 to 58 atoms): 477 to 1,243 s each on 32 vCPUs (AMD EPYC, Intel Xeon).", "relaxation with outer waters by B3LYP-D4 in C-PCM water, in PySCF, 9 runs (42 to 55 atoms): 444 to 1,372 s each on 16 vCPUs (AMD EPYC, Intel Xeon).", "a search of outer waters by a learned potential (OrbMol-v2, with a cheap continuum), with a closed-shell stand-in for the centre, 5 runs (55 to 58 atoms): 988 to 1,982 s each on 32 vCPUs (AMD EPYC, Intel Xeon).", "vibrations with outer waters by B3LYP-D4 in C-PCM water, in PySCF, 16 runs (42 to 58 atoms): 1,220 to 4,613 s each on 32 vCPUs (AMD EPYC, Intel Xeon).", "def2-TZVPD single points in PySCF, in three functionals in SMD water, 6 runs (42 to 55 atoms): 458 to 1,323 s each on 16 vCPUs (AMD EPYC).", "a search by a learned potential (OrbMol-v2, with a cheap continuum), with single points and forces by B3LYP-D4 in C-PCM water in PySCF (22 atoms): 536 s on 16 vCPUs (AMD EPYC).", "relaxation of the likeliest forms by B3LYP-D4 in C-PCM water, in PySCF (22 atoms): 1,453 s on 16 vCPUs (AMD EPYC).", "relaxation with outer waters by B3LYP-D4 in C-PCM water, in PySCF, 4 runs (58 atoms): 835 to 1,955 s each on 32 vCPUs (AMD EPYC, Intel Xeon).", "def2-TZVPD single points in PySCF, in three functionals in SMD water, 2 runs (58 atoms): 1,366 to 1,443 s each on 32 vCPUs (Intel Xeon)."]}